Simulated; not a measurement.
{"formula": "KVF3", "space_group": "Pm-3m", "property": "dielectric response", "method": {"name": "r²SCAN+U (U = 1 eV on V) finite displacements for the vibrations and the Born charges, by forces and Berry phases, and HSE06 perturbation theory for the electronic permittivity, at 0 K, in its magnetic order", "program": "dft", "known_error": "In our tests of this method on magnetic insulators in which HSE06 gave a value, most of them with a U, the electronic permittivity was typically 5% from the measured one (12 crystals, whose mean errors reached 10%), and the static one typically 7% (15, many measured at room temperature, whose mean errors reached 21%)."}, "notes": ["Perturbation theory here doesn't take r²SCAN with spin, so the electronic permittivity is HSE06's, on the same structure.", "The indices and the reflectance, at normal incidence, hold well below the gap and above the vibrations, and the polarisability is by Clausius and Mossotti's relation.", "Tensors have x along a and y in the plane of a and b, and a Born tensor is that of the atom at its site's listed position, with a row for each direction of the field.", "The listed frequencies are harmonic, at Γ and transverse, with each degenerate set given once. Stability away from Γ wasn't calculated.", "The remaining notes are on the crystal's structure and ground state.", "In our tests on five chlorides and bromides, the gap in r²SCAN with a U was up to 1.5 eV too narrow. We have tested no fluoride, whose gap may be several eV too narrow.", "r²SCAN+U can choose the wrong magnetic order, or give one to a crystal that really has none."], "structure": {"cell": {"a": 4.138}, "sites": [["K", "1a", 0, 0, 0], ["V", "1b", 0.5, 0.5, 0.5], ["F", "3c", 0, 0.5, 0.5]], "relaxed_in": "r²SCAN+U (U = 1 eV on V)", "starting_structure": "a measured one from the Crystallography Open Database"}, "values": {"static_permittivity": 7.07, "electronic_permittivity": 2.23, "ionic_permittivity": 4.84, "refractive_index": 1.49, "principal_refractive_indices": [1.495, 1.495, 1.495], "birefringence": 0.0, "reflectance_below_the_gap": 0.039, "electronic_polarisability_Å3_per_formula_unit": 4.93, "static_permittivity_tensor": [[7.07, 0, 0], [0, 7.07, 0], [0, 0, 7.07]], "electronic_permittivity_tensor": [[2.23, 0, 0], [0, 2.23, 0], [0, 0, 2.23]], "born_charges_e": [{"site": "K", "mean": 1.21}, {"site": "V", "mean": 2.11}, {"site": "F", "mean": -1.11, "tensor": [[-1.85, 0, 0], [0, -0.74, 0], [0, 0, -0.74]]}], "infrared_active_frequencies_cm-1": [110, 226, 479], "permittivity_that_each_adds": [3.52, 0.52, 0.8], "other_optical_frequencies_cm-1": [168], "highest_polar_longitudinal_frequency_cm-1": 567}, "ground_state": {"method": "r²SCAN+U", "program": "dft", "energy_above_hull_meV_per_atom": 0, "magnetic_order": "antiferromagnetic"}, "notes_on_the_results": {"notes": ["Of the 4.84 that the ions add to the mean permittivity, 3.52 comes from the vibration at 110 cm⁻¹ (kinetic energy 73% K and 18% F), 0.80 from that at 479 cm⁻¹ (73% F and 27% V) and 0.52 from that at 226 cm⁻¹ (70% F and 29% V). The polar vibrations' mean frequency, weighted by what each adds and taken over inverse squares, is 126 cm⁻¹.", "The lowest optical vibration's kinetic energy is 73% K and 18% F, and the highest one's 73% F and 27% V.", "The structure's symmetry forbids piezoelectricity.", "For comparison, the crystal was relaxed again and calculated wholly in PBEsol, with a U of 2.4 eV on V. Its volume there is 0.9% smaller. Its gap on the k-mesh is then 2.49 eV. That gives a mean electronic permittivity of 2.45 and a static one of 8.22, with the lowest vibration at 101 cm⁻¹. That relaxation, and any run in PBEsol with phonons or Berry phases, count in this record's times, but not in its values."]}, "run_times": {"this_property": ["r²SCAN+U finite-difference Γ-point phonons with their ground state (10 atoms, 5×5×5 k-mesh, spin-polarised): 19 s on 16 vCPUs (AMD EPYC).", "r²SCAN+U single point with Berry-phase polarisation, 5 runs (10 atoms, 5×5×5 k-mesh, spin-polarised): 8 to 28 s each on 4 vCPUs (Intel Xeon), summing to 86 s.", "HSE06 single point (10 atoms, 3×3×3 k-mesh, spin-polarised): 12 s on 16 vCPUs (Intel Xeon).", "HSE06 DFPT permittivity and Born charges with their ground state (10 atoms, 3×3×3 k-mesh, further k-points of its own for the field's response, spin-polarised): 1.9 min on 16 vCPUs (Intel Xeon).", "PBEsol+U single point, 2 runs (10 atoms, spin-polarised): 5 s (4×4×4 k-mesh) and 9 s (7×7×7 k-mesh) on 4 vCPUs (AMD EPYC).", "PBEsol+U relaxation (10 atoms, 4×4×4 k-mesh, spin-polarised, 5 steps): 8 s on 4 vCPUs (AMD EPYC).", "PBEsol+U single point with band energies, 2 runs (10 atoms, 7×7×7 k-mesh, spin-polarised): 11 s (bands at 12 k-points) and 12 s (bands at 33 k-points) on 4 vCPUs (AMD EPYC).", "PBEsol+U DFPT Γ-point phonons, permittivity and Born charges with their ground state (10 atoms, 5×5×5 k-mesh, further k-points of its own for the field's response, spin-polarised): 24 s on 16 vCPUs (AMD EPYC).", "Together these used 54 vCPU-minutes."]}}